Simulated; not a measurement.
{"film": "amorphous In–Ga–Zn oxide (In:Ga:Zn = 1:3:2)", "defect": "one H in an oxygen vacancy", "method": "Plane-wave PAW DFT in VASP 6.6.1, with the potentials In_d, Ga_d_GW, Zn, O and H, at 450 eV, in a periodic amorphous cell of about 72 metal atoms, made self-consistent at the one k-point (¼, ¼, ¼). Each run begins with a rough one in PBEsol, which in a charged cell gives a BRMIX warning, as it starts from neutral atoms. Every run is a single point at a structure that r²SCAN relaxed in our DFT code, in a cell that a learned potential had quenched. A defect's structure is a minimum from a search about one site. It needn't be the lowest there, nor its charge the stable one. The cell has one defect for about 100 O, and a uniform background cancels any charge. Its O are matched to the perfect film's by the least movement, which also names any vacant site, and a distance from the defect is from the nearest of that site and its H. r²SCAN and LAK are meta-GGAs, and HSE06 is a screened hybrid. A shift is a core electron's binding energy, as XPS sees it, less its element's mean in the perfect cell. An initial-state shift has no hole, and is that of the depth of r²SCAN's 1s level, for the metals too. A shift with the hole comes from the cost in total energy of taking an electron from one atom's O 1s, In 3d, Ga 2p or Zn 2p shell and out of the cell, while the valence electrons relax, without spin, and the atoms and the other core electrons are held. That cost less the 1s level's depth is set against its mean over eight O, or two atoms of that metal, drawn at random from the perfect cell, and the difference is added to the initial-state shift. A defect's cell is aligned with the perfect one on the levels of the half of the atoms that lie furthest from the defect. The atoms described are any hydroxyl's O, the nearest metal to any H on metal and, where electrons are trapped, the nearby metal or pair of metals whose spheres gain most s electrons in r²SCAN. Beside an H, those must also match the metals that hold the electrons in our DFT code. If that leaves no O or no metal, the most changed one is added, which is that within 4 Å whose 1s level the defect moves most, up or down. In, Ga and Zn count as bonded to O within 2.65, 2.35 and 2.5 Å, and to H within 2.45, 2.2 and 2.25, and H to O within 1.3.", "film's_making": "The film is modelled by 8 cubic, periodic and stoichiometric cells of 168 atoms, with no surface and no hydrogen of their own. A learned potential cooled each from a melt, at 10 K/ps from 1,900 to 700 K, at no pressure. r²SCAN relaxed the cells to zero pressure, though a cube keeps a shear stress of about 1 GPa, and aged them: it put a vacancy (neutral, and +2) or a proton at each O, or a hydride beside each metal atom, relaxed, undid that and relaxed again, and kept any form that was over 0.04 eV lower with no O–O or metal–metal bond. A wider search can still find lower ones. A sputtered or ALD film isn't made so, and its structure may differ.", "known_errors": "An initial-state shift can have the wrong sign beside a defect: in our first 450 or so defects, r²SCAN's hole added 0.4 to 1.0 eV at a hydroxyl, and took 0.3 to 1.0 eV from a metal with trapped electrons, 0.2 ± 0.1 from a hydride's metal and 0.1 ± 0.2 from an O beside a vacancy. Beside a charged defect that was alone, with no free carriers, the shifts would be roughly 0.2 eV higher for each positive charge and lower for each negative one, which can be 100% of them, and that isn't added. The few drawn atoms leave the zero of the shifts with a hole unsure by about 0.04 eV, or 8% of a shift of 0.5 eV. In five defects' cells, a cutoff of 600 eV or four k-points moved r²SCAN's shifts by at most 0.01 eV, or 2% of their mean size. Between gases, such shifts were within about 5% of those of PySCF with all electrons, though each metal had only two or three gases. No larger cell was tried, and no second code has repeated a film.", "lab_check": "Against hydroxyls' measured O 1s shifts in eight crystalline hydroxides and oxyhydroxides, r²SCAN's were 14% (0.16 eV) off on average, mostly too small, which passes our bar of 25%. LAK's and HSE06's were 12% off. In amorphous InGaZnO₄, ZnGa₂O₄ and ZnAl₂O₄, seven separations of O 1s from a metal's line, less the same in that metal's own oxide, were 92% (0.23 eV) off in r²SCAN, which misses that bar, though the sources themselves scatter by 0.1 to 0.3 eV. The shifts of metal–metal bonds in GaSe and InSe had the right sign and were 33% too small, but are too few for a test. No shift at a vacancy or a hydride was checked.", "series": "XPS shifts: single H atoms in oxygen vacancies in amorphous In–Ga–Zn oxide (In:Ga:Zn = 1:3:2)", "cell": {"name": "cell 7, site 155", "atoms_with_no_defect": "In12 Ga36 Zn24 O96", "side_Å": 12.93, "film's_density_g/cm³": 5.48}, "charge": "+1", "hydrogen_is": "H on metal", "metals_about_the_vacant_site_in_the_perfect_film": "Ga3Zn", "atoms_within_4_Å_of_the_defect_or_described_below,_by_their_numbers_in_this_cell,_xyz_in_Å": "the vacant site: 0.12 -0.09 0.24; H 167: 0.00 0.00 0.00; Ga 31: -0.44 1.41 -0.66; Ga 12: -0.43 -2.19 -0.33; Ga 34: -1.43 -0.21 1.97; Zn 68: 2.30 -0.18 -0.62; O 141: -1.87 1.30 0.92; O 94: 1.53 1.56 -1.13; O 152: 1.40 -2.09 -0.62; O 79: -1.62 -1.79 1.05; O 92: 0.17 -0.45 2.89; O 163: -1.43 -1.55 -1.76; O 119: 2.65 -0.82 1.26; Ga 40: 1.91 0.45 2.50; O 147: -1.00 1.58 -2.40; O 127: -0.25 3.19 -0.04; Zn 71: 1.75 2.94 0.29; Ga 30: 2.34 -2.73 1.08; O 131: 2.89 1.81 1.45; O 99: 1.00 1.96 3.10; O 150: 0.80 -3.28 1.93; In 7: -1.41 -0.17 -3.46; Zn 67: 0.17 -2.31 3.49; Zn 49: -1.73 3.32 1.28", "atoms": [{"line": "O 1s of atom 79", "is": "the most changed O within 4 Å", "neighbours_(and_how_many_O_each_metal_has)": "Ga at 1.83 Å (4 O), Ga at 1.87 Å (4 O), Zn at 1.97 Å (4 O)", "from_the_defect_Å": 2.55, "in_the_perfect_film": "Ga at 1.85 Å (5 O), Ga at 1.89 Å (5 O), Zn at 1.92 Å (4 O)", "moved_from_there_Å": 0.1, "initial-state_shift_in_r²SCAN_eV": 0.39, "of_which_the_change_from_the_perfect_film_eV": 0.54, "shift_with_the_hole_eV": {"r²SCAN": 0.42, "LAK": 0.43, "HSE06": 0.43}}, {"line": "Ga 2p of atom 31", "is": "the nearest metal to an H on metal", "neighbours": "O at 1.84, 1.89, 2.03 and 2.13 Å; H at 1.62 Å; nearest metal Zn at 2.83 Å", "from_the_defect_Å": 1.62, "in_the_perfect_film": "O at 1.84, 1.88, 1.90, 2.03 and 2.09 Å; nearest metal Zn at 2.81 Å", "moved_from_there_Å": 0.05, "initial-state_shift_in_r²SCAN_eV": 0.39, "of_which_the_change_from_the_perfect_film_eV": 0.32, "shift_with_the_hole_eV": {"r²SCAN": 0.13, "LAK": 0.16, "HSE06": 0.12}}], "other_atoms_within_4_Å": {"columns": "the atom (and its neighbours), its distance from the defect in Å, its initial-state shift in r²SCAN, and the change in that from the perfect film, in eV", "rows": ["Ga 12 (4 O, was 5 O) 2.24 0.44 0.43", "Ga 34 (4 O, was 5 O) 2.33 0.36 0.35", "Zn 68 (4 O, was 5 O) 2.35 0.36 0.41", "O 141 (InGa2Zn) 2.45 0.91 0.28", "O 94 (InGaZn2) 2.46 0.24 0.27", "O 152 (Ga3Zn) 2.52 0.31 0.37", "O 92 (Ga2Zn2) 2.67 0.77 0.36", "O 163 (InGa2) 2.75 0.36 0.10", "O 119 (InGa2Zn) 2.83 0.53 0.24", "Ga 40 (5 O) 2.93 0.24 0.14", "O 147 (InGa2) 3.04 0.09 0.10", "O 127 (Ga2Zn2) 3.20 0.14 0.13", "Zn 71 (4 O) 3.44 0.46 0.08", "Ga 30 (5 O) 3.55 0.22 0.18", "O 131 (InGa2Zn) 3.58 -0.11 0.03", "O 99 (InGaZn) 3.63 -0.44 0.13", "O 150 (Ga2Zn) 3.67 0.18 0.17", "In 7 (6 O, was 5 O) 3.74 0.34 0.03", "Zn 67 (4 O) 3.93 0.22 0.19", "Zn 49 (4 O) 3.96 0.26 0.10"]}, "initial-state_shifts_in_r²SCAN_of_the_cell's_95_O": {"mean_change_from_the_perfect_film_of_the_12_within_4_Å_eV": 0.23, "greatest_eV": {"here": 0.91, "at_the_same_sites_in_the_perfect_film": 0.91}, "number_over_+0.8_eV": {"here": 2, "at_the_same_sites_in_the_perfect_film": 1}}, "rough_addition_to_the_shifts_beside_the_defect_if_it_were_alone,_with_no_background_or_free_carriers,_as_a_point_charge_in_the_film's_calculated_static_permittivity_eV": 0.23, "mean_seconds_for_one_hole_on_16_vCPUs,_with_the_last_two_starting_from_r²SCAN's_orbitals": {"the start in PBEsol": 244, "r²SCAN": 380, "LAK": 336, "HSE06": 2431}, "run_times": ["r²SCAN ground state, with core levels and field gradients, in VASP, 2 runs (168 atoms): 778 to 867 s each on 16 vCPUs (Intel Xeon).", "single points with a core hole in r²SCAN, then LAK, then HSE06, in VASP, 2 runs (168 atoms): 3,325 to 3,463 s each on 16 vCPUs (Intel Xeon).", "LAK ground state, with core levels and field gradients, in VASP (168 atoms): 618 s on 16 vCPUs (Intel Xeon).", "HSE06 ground state, with core levels and field gradients, in VASP (168 atoms): 3,909 s on 16 vCPUs (Intel Xeon)."]}